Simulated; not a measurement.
{"formula": "MnTiO4", "space_group": "P2/c", "property": "relaxed structure and formation energy", "method": {"name": "r²SCAN+U (U = 1.7 eV on Mn and 1.4 eV on Ti)", "program": "dft", "known_error": "On oxides and halides with a U in our tests, it missed measured formation enthalpies by 0.03 eV per atom and volumes by 1% on average. Its competing phases and elements may have used any of our builds. Put on one zero, their energies agreed within 0.13 meV per atom in nine of ten, but about one magnetic run in fifty ended in another state."}, "notes": ["A learned potential took the relaxation's first steps, and DFT finished it. No distortion of lower symmetry was looked for, except any that an order of spins or orbitals brings, so the crystal may be unstable against one.", "The hull is built from a list of measured and predicted phases of these elements, in the same method. Most of those were relaxed by a learned potential and then loosely by DFT, which in a few left the potential's cell as it was.", "The energies of the metals with a U, and of O₂, F₂ and Cl₂, each have a shift that is fitted to measured formation enthalpies.", "A label such as O1 counts that element's sites, in the structure's order.", "The formation energy is relative to Mn's fitted energy, Ti's fitted energy and O₂'s fitted energy.", "Its gap is called direct or indirect in the zone of the magnetic cell, which is twice as large as the crystal's primitive cell and folds its bands.", "In our tests on oxides, the gap in r²SCAN with a U missed measured ones by 0.5 eV on average, and was about as often too wide as too narrow.", "r²SCAN+U can choose the wrong magnetic order, or give one to a crystal that really has none."], "values": {"formation_energy_eV_per_atom": -2.541, "energy_above_hull_meV_per_atom": 28, "band_gap_eV": 1.94, "gap_is_direct": false, "least_direct_gap_eV": 2.01, "density_g_per_cm3": 4.75, "volume_Å3_per_atom": 9.71, "magnetic_order": "antiferromagnetic", "kind_of_order_is_decided_in_this_method": true, "net_moment_μB_per_formula_unit": 0.0, "dimensions_of_bonding": 3, "is_polar": false, "nearest_neighbours_Å": {"Mn–O": 1.9, "Ti–O": 1.93}, "neighbours": {"Mn": "6 O at 1.90 Å [MnO₆ octahedron, angles 81 to 96°]", "Ti": "6 O (2 at 1.93, 2 at 1.95 and 2 at 2.00 Å) [TiO₆ octahedron, angles 82 to 101°]", "O1": "2 Mn at 1.90 Å and 1 Ti at 1.95 Å", "O2": "1 Mn at 1.90 Å and 2 Ti at 1.93 and 2.00 Å"}, "shortest_distances_of_other_pairs_Å": {"Mn–Mn": 2.89, "Ti–Ti": 2.97, "Mn–Ti": 3.43}, "lowest_mixture_of_other_formulas": [{"formula": "MnO2", "space_group": "P4_2/mnm", "share_of_atoms": 0.5, "formation_energy_eV_per_atom": -1.836, "structure_is_from": "the Materials Project"}, {"formula": "TiO2", "space_group": "I4_1/amd", "share_of_atoms": 0.5, "formation_energy_eV_per_atom": -3.301, "structure_is_from": "the Materials Project"}], "energy_above_that_mixture_meV_per_atom": 28}, "structure": {"cell": {"a": 4.419, "b": 5.4, "c": 4.886, "beta": 91.41}, "sites": [["Mn", "2e", 0, 0.1435, 0.25], ["Ti", "2f", 0.5, 0.6567, 0.25], ["O", "4g", 0.2254, 0.1125, 0.9263], ["O", "4g", 0.2655, 0.3798, 0.4143]], "relaxed_in": "r²SCAN+U (U = 1.7 eV on Mn and 1.4 eV on Ti)", "before_relaxation": {"source": "a calculated one from the Alexandria database", "space_group": "P2/c", "cell": {"a": 4.47, "b": 5.477, "c": 4.954, "beta": 91.08}, "sites": [["Mn", "2e", 0, 0.1429, 0.25], ["Ti", "2f", 0.5, 0.6533, 0.25], ["O", "4g", 0.2271, 0.114, 0.9244], ["O", "4g", 0.2675, 0.3802, 0.4169]]}}, "notes_on_the_results": {"notes": ["Through its 6 O, Mn shares edges with 2 Mn, and corners with 8 Ti. Through its 6 O, Ti shares edges with 2 Ti, and corners with 8 Mn.", "Another structure of this formula, one from Alexandria in space group P2_1/c, lies 9 meV per atom below the crystal. That structure has a formation energy of −2.550 eV per atom and 9.9 Å³ per atom, and is listed with 12 atoms in its primitive cell. On its own mesh of k-points, that structure's gap is 1.1 eV in r²SCAN+U (a full calculation may find another magnetic order, and a gap that differs by about 1 eV).", "The TiO₂ in the mixture lies 8 meV per atom below its usual form, which is in space group P4_2/mnm (COD 9001681).", "Occupations of the d shells' natural orbitals, out of 1 for each spin, with U = 1.7 eV on Mn and 1.4 eV on Ti: Mn, majority 0.99 × 3, 0.48, 0.47 and minority 0.32 × 2, 0.14, 0.12, 0.11; Ti, 0.30, 0.28, 0.17, 0.16, 0.15 in both spins."]}, "run_times": {"relaxation_and_ground_state": ["The learned potential PET-OMat, first guess at the structure, which DFT may not use (12 atoms): 10 s on 4 vCPUs (AMD EPYC).", "r²SCAN+U single point, 10 runs: from 7 s (12 atoms, 90 k-points, light settings) to 19 s (24 atoms, 45 k-points, spin-polarised, light settings) on 4 vCPUs (AMD EPYC), summing to 1.9 min.", "r²SCAN+U single point, 11 runs (spin-polarised): from 5 s (24 atoms, 48 k-points, light settings) to 20 s (24 atoms, 180 k-points) on 16 vCPUs (AMD EPYC), summing to 1.9 min.", "r²SCAN+U relaxation (12 atoms, 90 k-points, spin-polarised, 7 steps): 12 s on 16 vCPUs (AMD EPYC).", "r²SCAN+U single point with band energies, 3 runs (24 atoms, 180 k-points, spin-polarised): from 24 s (bands at 49 k-points) to 36 s (bands at 90 k-points) on 16 vCPUs (AMD EPYC), summing to 95 s.", "Together these used 68 vCPU-minutes."]}}